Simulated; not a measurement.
{"formula": "Sc6CoRu", "space_group": "I4/mmm", "property": "magnetic ground state among collinear orders", "method": {"name": "r²SCAN", "program": "dft", "known_error": "On metals of V to Ni other than oxides and halides in our tests, it told rightly whether a magnet has a net moment or is an antiferromagnet in 82 of 96, made strong magnets' net moments 14% too large on average, and gave moments to 13 of 22 that have no magnetic order. Its competing phases and elements may have used any of our builds. Put on one zero, their energies agreed within 0.13 meV per atom in nine of ten, but about one magnetic run in fifty ended in another state."}, "notes": ["The moments are spins alone, and a site's is that within a sphere whose radius is about 0.4 of its atom's shortest bond.", "A label such as Sc1 counts that element's sites, in the structure's order.", "The polarisation is averaged over about 0.1 eV.", "Moments that are too large can reverse the polarisation's sign, as they do in iron.", "r²SCAN puts the magnetic metals Cr, Fe and Co too low in energy beside many of their compounds, so one that has been made can seem unstable, most of all where that element is among its competing phases.", "In our tests r²SCAN made most magnetic metals' net moments too large, a few by over half. A weak moment can be several times too large, and even a large one may not be real."], "caution": "Some of these results are doubtful; see the notes after them.", "values": {"magnetic_order": "ferromagnetic", "kind_of_order_is_decided_in_this_method": true, "net_moment_μB_per_formula_unit": 3.24, "magnetisation_T": 0.23, "site_moments_μB": {"Sc1": 0.63, "Co": 1.38, "Ru": 0.23}, "spin_polarisation_at_fermi_level_percent": 63, "list_of_orders": [{"order": "parallel spins", "energy_meV_per_magnetic_atom": 0}, {"order": "spins opposed in none of the Sc1–Sc1 pairs at 3.24 Å, half of the Co–Sc1 pairs at 3.97 Å and none of the Co–Co pairs at 4.59 Å", "energy_meV_per_magnetic_atom": 132}, {"order": "spins opposed in half of the Sc1–Sc1 pairs at 3.24 Å, none of the Co–Sc1 pairs at 3.97 Å and half of the Co–Co pairs at 4.59 Å", "energy_meV_per_magnetic_atom": 200}]}, "structure": {"cell": {"a": 4.588, "c": 15.771}, "sites": [["Sc", "4e", 0, 0, 0.2518], ["Sc", "8g", 0, 0.5, 0.0958], ["Co", "2a", 0, 0, 0], ["Ru", "2b", 0, 0, 0.5]], "relaxed_in": "r²SCAN", "starting_structure": "a calculated one from the Alexandria database"}, "ground_state": {"method": "r²SCAN", "program": "dft", "energy_above_hull_meV_per_atom": 33}, "notes_on_the_results": {"notes": ["By their coarse meshes of k-points, the list's energies can be several meV off.", "This is the lowest state found from ten collinear starts. The list's distances and energies, per Co, are from rougher runs with fewer k-points, on the structure relaxed from parallel spins. With the two compared states relaxed and with the full k-points, the best other state lies 88 meV per Co higher. The list leaves out further states, from +209 up."]}}